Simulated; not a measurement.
{"formula": "PtAuTe4", "space_group": "C2/m", "property": "Mössbauer parameters", "of": {"nucleus": "197Au"}, "method": {"name": "r²SCAN+rVV10", "program": "dft", "known_error": "Those of linear gold(I) were 11 to 38% too small, and those of square-planar gold(III) up to 1.9 mm/s off, most of all where the measured one is near zero."}, "notes": ["Spin–orbit coupling is left out, which can move the gradients at and beside Pt, Au and Te. In our tests it moved some heavy elements' by next to nothing, and Bi's in Bi₂Se₃ by over half."], "structure": {"cell": {"a": 12.623, "b": 4.083, "c": 7.145, "beta": 123.81}, "sites": [["Pt", "2a", 0, 0, 0], ["Au", "2d", 0, 0.5, 0.5], ["Te", "4i", 0.1455, 0, 0.8308], ["Te", "4i", 0.3725, 0, 0.709]], "relaxed_in": "r²SCAN+rVV10", "starting_structure": "a calculated one from the Alexandria database"}, "values": {"sites": {"Au": {"isomer_shift_mm_per_s": null, "quadrupole_splitting_mm_per_s": -1.2, "Vzz_1e21_V_per_m2": -11.2, "asymmetry": 0.21, "Vzz_axis": "at 14° to its shortest bond (to Te)"}}}, "ground_state": {"method": "r²SCAN+rVV10", "program": "dft", "energy_above_hull_meV_per_atom": 9, "magnetic_order": "none"}, "notes_on_the_results": {"notes": ["The parameters are for atoms at rest. Velocities are for the γ ray of 77.3 keV. The splitting has the sign of eQVzz, for the ground level's tabulated quadrupole moment Q of +547 mb (Stone, IAEA, INDC(NDS)-0833, 2021).", "At Au the isomer shift comes out as +1.75 mm/s.", "By Löwdin's projections in the DFT code, Au's d orbitals hold 9.60 electrons, and dxy + dx²−y² − (dxz + dyz)/2 − dz² is +0.07, with z along the axis of Vzz. These counts move charge from anions to cations, so they compare only between sites with like neighbours, and to about 0.03 electron. A positive imbalance makes Vzz more positive, but uneven p orbitals, which aren't counted, often outweigh it.", "The isomer shift is against a source in Pt, from the density at the nucleus by a straight line that is fitted to the measured shifts of 12 sites. It misses those by nearly a fifth of their range, so the shift isn't given as a value."]}, "run_times": {"this_property": ["r²SCAN+rVV10 single point with electric field gradients (6 atoms, 2,560 k-points): 3.0 min on 16 vCPUs (Intel Xeon).", "r²SCAN+rVV10 single point with electric field gradients on a coarser k-mesh as a check (6 atoms, 1,296 k-points): 43 s on 4 vCPUs (Intel Xeon).", "r²SCAN+rVV10 single point (6 atoms, 576 k-points): 15 s on 16 vCPUs (AMD EPYC).", "Together these used 54 vCPU-minutes."]}}